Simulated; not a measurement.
{"formula": "Y3SiSe2", "space_group": "Immm", "property": "relaxed structure and formation energy", "method": {"name": "r²SCAN", "program": "dft", "known_error": "On compounds other than oxides and halides in our tests, it missed measured formation enthalpies by 0.06 eV per atom and volumes by 1.6% on average. Its competing phases and elements may have used one too. Put on one zero, their energies agreed within 0.13 meV per atom in nine of ten, but about one magnetic run in fifty ended in another state."}, "notes": ["A learned potential took the relaxation's first steps, and DFT finished it. No distortion of lower symmetry was looked for, except any that an order of spins or orbitals brings, so the crystal may be unstable against one.", "The hull is built from a list of measured and predicted phases of these elements, in the same method. Most of those were relaxed by a learned potential and then loosely by DFT, which in a few left the potential's cell as it was.", "In our tests the cohesive energies of 22 transition metals missed by 0.4 eV per atom on average, and a compound carries its elements' errors in proportion.", "The states at the Fermi level are averaged over about 0.1 eV.", "A label such as Y1 counts that element's sites, in the structure's order.", "The formation energy is relative to hcp Y (ferromagnetic in r²SCAN, unlike the real metal; the moments lower that metal by about 40 meV per Y atom), diamond Si and trigonal Se.", "Our list of phases has no other structure of this formula, so none was compared."], "values": {"formation_energy_eV_per_atom": -1.754, "energy_above_hull_meV_per_atom": 0, "cohesive_energy_eV_per_atom": 5.43, "band_gap_eV": 0.0, "states_at_fermi_level_per_eV_per_atom": 0.28, "unenhanced_sommerfeld_coefficient_mJ_per_K2_per_mol_of_atoms": 0.66, "density_g_per_cm3": 5.12, "volume_Å3_per_atom": 24.5, "magnetic_order": "none", "dimensions_of_bonding": 3, "is_polar": false, "nearest_neighbours_Å": {"Y–Si": 2.83, "Y–Se": 2.89}, "neighbours": {"Y1": "2 Si at 2.89 Å and 4 Se at 2.94 Å", "Y2": "2 Si at 2.83 Å and 4 Se (2 at 2.89 and 2 at 2.98 Å)", "Si": "6 Y (4 at 2.83 and 2 at 2.89 Å) [octahedron, angles 87 to 93°]", "Se": "6 Y (2 at 2.89, 2 at 2.94 and 2 at 2.98 Å) [SeY₆ octahedron]"}, "shortest_distances_of_other_pairs_Å": {"Y–Y": 3.88}, "lowest_mixture_of_other_formulas": [{"formula": "Y10Si3Se7", "space_group": "C2/m", "share_of_atoms": 0.952, "formation_energy_eV_per_atom": -1.788, "structure_is_by_analogy": true}, {"formula": "YSi", "space_group": "Cmcm", "share_of_atoms": 0.048, "formation_energy_eV_per_atom": -0.9, "structure_is_from": "the Materials Project"}], "energy_above_that_mixture_meV_per_atom": -8}, "structure": {"cell": {"a": 4.107, "b": 5.777, "c": 12.388}, "sites": [["Y", "2a", 0, 0, 0], ["Y", "4i", 0, 0, 0.3432], ["Si", "2d", 0.5, 0, 0.5], ["Se", "4j", 0.5, 0, 0.1693]], "relaxed_in": "r²SCAN", "before_relaxation": {"source": "a calculated one from the Open Quantum Materials Database", "space_group": "Immm", "cell": {"a": 4.112, "b": 5.781, "c": 12.378}, "sites": [["Y", "2a", 0, 0, 0], ["Y", "4i", 0, 0, 0.3428], ["Si", "2d", 0.5, 0, 0.5], ["Se", "4j", 0.5, 0, 0.1693]]}}, "notes_on_the_results": {"notes": ["Through its 4 Se, Y1 shares edges with 4 Y, and corners with 12 Y (Y–Se–Y 88 to 179°). Through its 4 Se, Y2 shares edges with 5 Y, and corners with 10 Y (Y–Se–Y 87 to 179°). That count leaves out Si.", "The relaxed crystal is itself among the listed phases, one built by analogy with a form of Y₃SiS₂.", "No lower state came from starting with parallel spins."]}, "run_times": {"relaxation_and_ground_state": ["The learned potential PET-MAD, first guess at the structure, which DFT may not use (6 atoms): 16 s on 4 vCPUs (AMD EPYC).", "r²SCAN single point, 5 runs (6 atoms): from 8 s (240 k-points, light settings) to 16 s (576 k-points) on 4 vCPUs (AMD EPYC), summing to 56 s.", "r²SCAN relaxation (6 atoms, 243 k-points, 5 steps): 18 s on 4 vCPUs (AMD EPYC).", "r²SCAN single point with band energies (6 atoms, 320 k-points, bands at 249 k-points): 9 s on 16 vCPUs (AMD EPYC).", "Together these used 8.4 vCPU-minutes."]}}